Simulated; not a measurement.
{"formula": "Na4BiSc3S8", "space_group": "R-3m", "property": "spin–orbit splittings at the band edges", "method": {"name": "r²SCAN with spin–orbit coupling", "program": "dft", "known_error": "In our tests on 11 semiconductors with no atom heavier than tellurium, r²SCAN's split-off energies were typically 5% under the measured ones (in Carrier and Wei, arXiv:cond-mat/0403409), while its gaps are usually too narrow, and its spin splittings have had only one test against measurement (Sakano et al., arXiv:1205.3005)."}, "notes": ["The bands, and so the gap, were made self-consistent with spin–orbit coupling, with no atom moved.", "The crystal has an inversion, which with time reversal keeps every level twofold, so no band's spins are split.", "Coordinates of k are in the reciprocal axes of the conventional cell."], "caution": "The crystal's structure or ground state is in some doubt; see the notes after the results.", "structure": {"cell": {"a": 7.694, "c": 19.759}, "sites": [["Na", "3a", 0, 0, 0], ["Na", "9e", 0.5, 0, 0], ["Bi", "3b", 0, 0, 0.5], ["Sc", "9d", 0.5, 0, 0.5], ["S", "6c", 0, 0, 0.2386], ["S", "18h", 0.1581, 0.8419, 0.0924]], "relaxed_in": "r²SCAN", "starting_structure": "a calculated one from the Alexandria database"}, "values": {"r²SCAN_gap_without_the_coupling_eV": 2.01, "r²SCAN_gap_with_the_coupling_eV": 1.98, "valence_top_at": "near k = (0.25, 0.38, 1)", "conduction_bottom_at": "Γ", "valence_spin_splitting_meV": 0, "valence_spin_splitting_coefficient_α_eV_Å": 0, "conduction_spin_splitting_meV": 0, "conduction_spin_splitting_coefficient_α_eV_Å": 0}, "ground_state": {"method": "r²SCAN", "program": "dft", "energy_above_hull_meV_per_atom": 17, "magnetic_order": "none"}, "notes_on_the_results": {"notes": ["Without the coupling, the conduction edge at Γ has three levels within 230 meV. With it, the second pair of levels there lies 2.3 meV higher than the first, and the third 233 meV higher. The closest fit to one threefold level has a split-off energy of 3.5 meV. That doesn't count as a value, since unrelated levels can fit so small an energy by chance.", "Without the coupling, the valence edge isn't a threefold level that lies clear of the other bands, so it gets no split-off energy.", "The remaining notes are on the crystal's structure and ground state.", "Spin–orbit coupling narrows the gap in r²SCAN little, if at all. In our tests on such compounds of Pb, Bi or Po, that gap was typically 20 to 30% narrower than HSE06's, which may itself be too wide."]}, "run_times": {"this_property": ["r²SCAN+SOC single point with band energies (16 atoms, 3×3×3 k-mesh, with a search for the band edges over many further k-points): 14 s on 16 vCPUs (Intel Xeon)."]}}